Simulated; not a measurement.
{"material": "amorphous Nb₃₃Al₂₉Ti₂₀Ge₁₈ oxide", "nominal_atomic_percent": {"Al": 9.6, "Ge": 5.96, "Nb": 10.93, "O": 66.89, "Ti": 6.62}, "how_its_cells_were_made": "The learned potential PET-MAD-S 1.6 cooled 6 melts of about 100 atoms (starting temperature 3700 to 4100 K) at 81 to 90 K/ps, with its pressure corrected to DFT's, to 45% of their starting temperature, and then to 300 K in a few ps. VASP, in r²SCAN+rVV10 without spin, then relaxed each glass's atoms and volume at 0 K. Springs kept the hot anions from pairing. So fast a quench leaves more disorder than a real glass has, and the composition may really crystallise or unmix.", "cell": "Number 5 of 6. One cell's values scatter about the glass's.", "atoms_in_the_cell": {"Al": 10, "Ge": 6, "Nb": 10, "O": 66, "Ti": 7}, "structure": {"method": "A learned potential's quench, last relaxed in r²SCAN+rVV10 by our DFT code.", "cubic_cell_side_angstrom": 10.817, "positions_angstrom": {"Al": [[2.22, 8.69, 2.7], [9.81, 2.14, 4.78], [3.77, 3.19, 2.39], [7.43, 0.48, 0.11], [2.32, 5.56, 3.71], [5.4, 3.02, 10.31], [0.5, 3.37, 2.16], [3.61, 1.65, 5.36], [7.89, 1.92, 8.66], [8.78, 4.66, 5.01]], "Ge": [[8.34, 7.16, 2.99], [5.52, 8.91, 10.34], [0.38, 6.54, 1.7], [5.48, 5.97, 10.68], [2.76, 4.53, 9.32], [8.62, 8.46, 7.0]], "Nb": [[5.82, 10.43, 7.09], [10.34, 4.18, 9.69], [5.22, 8.54, 4.4], [7.34, 5.28, 8.0], [6.23, 2.53, 4.58], [2.5, 1.58, 8.46], [10.28, 10.17, 9.46], [1.95, 0.84, 0.89], [4.22, 5.25, 6.39], [7.91, 10.69, 3.13]], "O": [[1.52, 3.15, 9.34], [8.63, 5.26, 9.56], [8.67, 0.38, 9.63], [1.26, 9.15, 6.26], [9.45, 2.74, 9.03], [5.27, 1.14, 5.79], [2.7, 5.02, 7.6], [2.48, 10.27, 1.87], [6.61, 7.19, 3.77], [9.57, 8.72, 10.37], [6.19, 4.17, 3.55], [6.59, 1.48, 3.22], [5.52, 5.89, 7.63], [8.6, 5.52, 3.54], [4.51, 6.43, 4.89], [8.03, 7.04, 1.23], [4.17, 2.49, 3.93], [10.36, 3.94, 5.41], [6.39, 7.35, 10.04], [0.8, 9.46, 3.71], [3.96, 8.51, 3.11], [1.56, 5.75, 9.94], [5.54, 6.23, 1.55], [2.73, 2.29, 6.76], [2.45, 4.69, 5.21], [7.08, 9.11, 6.43], [5.68, 9.7, 8.79], [0.58, 6.46, 5.9], [3.09, 0.87, 10.29], [1.66, 7.66, 1.22], [10.27, 7.28, 3.0], [4.57, 9.17, 6.02], [0.17, 1.25, 5.77], [2.69, 0.33, 4.77], [0.32, 0.37, 0.18], [3.54, 10.79, 7.8], [1.9, 7.24, 3.8], [10.48, 2.4, 3.22], [9.41, 8.1, 5.47], [9.71, 9.64, 7.74], [1.27, 8.92, 9.42], [3.84, 5.85, 10.13], [1.03, 0.42, 8.39], [7.18, 0.79, 7.48], [2.13, 2.55, 1.91], [10.24, 6.16, 0.29], [5.1, 3.76, 6.02], [6.22, 9.96, 3.86], [8.39, 0.65, 1.53], [8.09, 2.99, 5.03], [8.47, 8.93, 3.01], [8.33, 7.3, 8.27], [7.3, 3.48, 7.89], [3.66, 4.93, 2.8], [6.67, 1.83, 10.04], [8.04, 5.54, 6.32], [8.89, 0.55, 4.49], [3.07, 7.8, 8.25], [3.92, 8.42, 10.76], [1.0, 5.06, 2.54], [0.06, 4.84, 7.98], [4.0, 3.17, 9.17], [4.77, 2.96, 1.06], [6.24, 4.58, 10.02], [6.41, 9.95, 0.56], [10.66, 3.52, 0.58]], "Ti": [[5.4, 5.71, 3.24], [1.05, 10.69, 5.12], [2.45, 7.47, 10.03], [8.72, 7.06, 10.42], [2.28, 9.34, 7.82], [0.89, 4.8, 6.39], [0.29, 7.88, 4.78]]}}, "density": {"method": "The volume that VASP's r²SCAN+rVV10 gave after the learned potential's quench.", "known_error": "It was 4% from the measured density (root mean square) in 45 oxide glasses and dense films.", "g_per_cm3": 3.97}, "thermal_conductivity": {"method": "Calculated by the harmonic theory of Allen and Feldman, in r²SCAN+rVV10 without spin, by our plane-wave PAW DFT code. That relaxed the cell's atoms again at its volume, to 0.003 eV/Å, and found its force constants by perturbation theory, at 500 eV and Γ. They were interpolated to 4×4×4 wavevectors, with the long-ranged forces of the Born charges. A mode's diffusivity sums its couplings to the others by the heat flux, and we gave that sum's delta function a Gaussian's standard deviation of 1.2 meV, which is four spacings of the lower half of the modes. The modes have Bose–Einstein statistics, and the structure is frozen at every temperature. Anharmonicity, the long free paths of sound waves, any electrons' heat and a film's interfaces are left out.", "known_error": "It usually reads low, and it failed its check on films. For about 55 bulk oxide glasses at room temperature, it gave a median 0.8 of the measured value, and 0.65 to 1.1 for eight in ten. About a quarter of those were measured as diffusivities, which we multiplied by our own heat capacities. For 19 oxide and nitride films the median was 0.8 too, but that range was 0.5 to 1.6, and it predicted the changes between one laboratory's films no better than assuming none. In–Zn and In–Ga–Zn oxides read 0.45 to 0.75, and no oxide of Hf or Zr could be checked. Other temperatures are nearly unchecked, and the cold values can be much lower still, as Si₃N₄'s was at 100 K.", "at_300_k_w_per_m_k": 0.931, "along_x_y_and_z_at_300_k_w_per_m_k": [0.898, 1.02, 0.873], "by_temperature_w_per_m_k": {"100 K": 0.463, "150 K": 0.647, "200 K": 0.774, "250 K": 0.865, "300 K": 0.931, "400 K": 1.02, "500 K": 1.07, "600 K": 1.1}}, "dielectric_response": {"method": "Perturbation theory in r²SCAN+rVV10 by our DFT code, on a shifted 2×2×2 mesh, with the ions' part from the harmonic modes at Γ. One soft mode can dominate that part in a cell.", "known_error": "These weren't themselves checked against measurements. In 356 oxide cells both constants were a median 2% above those of a method in VASP, whose static constant erred by about 25% against measured oxides. That one was 1.6 to 1.8 times too high for five of nine films with much La or Zr, and only 0.4 to 0.6 of the four highest measured constants, those of Nb₂O₅, SrTa₂O₆, LaLuO₃ and a bismuth borate.", "electronic_dielectric_constant": 3.9, "static_dielectric_constant": 14.9, "mean_born_charges_e": {"Al": 3.19, "Ge": 3.92, "Nb": 5.64, "O": -2.18, "Ti": 4.62}}, "run_times": ["r²SCAN+rVV10 relaxation, perturbation theory with a field and Allen–Feldman sums in our DFT code (99 atoms): 510 s on 16 vCPUs (AMD EPYC)."]}